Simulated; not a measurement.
{"formula": "ICl", "space_group": "P2_1/c", "property": "electric field gradients and quadrupole couplings", "method": {"name": "r²SCAN+rVV10", "program": "dft", "known_error": "In our tests on 74 crystals, 83 quadrupole couplings of various elements lay typically 10% from the measured ones, and within 25% four times in five, though small ones can be far off."}, "notes": ["The gradients are for atoms at rest. Vzz is the tensor's principal value of largest size. A coupling is the size of eQVzz/h, for the isotope's tabulated quadrupole moment Q (Stone, IAEA, INDC(NDS)-0833, 2021). A site's number counts its element's sites in the structure's order.", "Spin–orbit coupling is left out, which can move the gradients at and beside I. In our tests it moved some heavy elements' by next to nothing, and Bi's in Bi₂Se₃ by over half.", "The remaining notes are on the crystal's structure and ground state.", "The gap of a halide in r²SCAN+rVV10 is typically 25 to 35% too narrow, by our tests."], "caution": "Some of these results are doubtful; see the notes after them.", "structure": {"cell": {"a": 11.873, "b": 4.282, "c": 11.72, "beta": 116.43}, "sites": [["I", "4e", 0.1859, 0.1255, 0.1104], ["I", "4e", 0.2933, 0.6259, 0.8667], ["Cl", "4e", 0.091, 0.1452, 0.3835], ["Cl", "4e", 0.4679, 0.6461, 0.3455]], "relaxed_in": "r²SCAN+rVV10", "starting_structure": "a measured one from the Crystallography Open Database"}, "values": {"sites": {"I1": {"Vzz_1e21_V_per_m2": 169, "asymmetry": 0.05, "isotope": "127I", "quadrupole_coupling_size_MHz": 2819, "highest_NQR_line_MHz": 845}, "I2": {"Vzz_1e21_V_per_m2": 136, "asymmetry": 0.8, "isotope": "127I", "quadrupole_coupling_size_MHz": 2261, "highest_NQR_line_MHz": 618}, "Cl1": {"Vzz_1e21_V_per_m2": -18.6, "asymmetry": 0.87, "Vzz_axis": "at 90° to its shortest bond (to I)", "isotope": "35Cl", "quadrupole_coupling_size_MHz": 36.8, "highest_NQR_line_MHz": 20.6}, "Cl2": {"Vzz_1e21_V_per_m2": 34.2, "asymmetry": 0.06, "Vzz_axis": "towards a neighbouring I", "isotope": "35Cl", "quadrupole_coupling_size_MHz": 67.6, "highest_NQR_line_MHz": 33.8}}}, "ground_state": {"method": "r²SCAN+rVV10", "program": "dft", "energy_above_hull_meV_per_atom": 0, "magnetic_order": "none"}, "notes_on_the_results": {"notes": ["By Löwdin's projections, Cl1's p orbital along the axis of Vzz holds 1.98 electrons, and the two across it 1.66 each on average; Cl2's p orbital along the axis of Vzz holds 1.38 electrons, and the two across it 1.97 each on average. These counts move charge from anions to cations, so they compare only between sites with like neighbours, and to about 0.03 electron. In our tests such counts followed large changes of a gradient, but not always those of about 10%.", "Where the asymmetry is near 1, Vzz's sign and axis say little.", "The remaining notes are on the crystal's structure and ground state.", "Its volume ends 7% smaller than in the measured structure from which it began. The calculation leaves out thermal and zero-point expansion.", "Only estimates put some other structures of this formula higher, so one may still be lower. They rest partly on a stored DFT result in the DFT code's r²SCAN+D3, shifted by a fit to the scale of the DFT code's r²SCAN+rVV10, and partly on a structure that a learned potential relaxed, and DFT didn't."]}, "run_times": {"this_property": ["r²SCAN+rVV10 single point with electric field gradients (16 atoms, 84 k-points): 14 s on 16 vCPUs (AMD EPYC).", "r²SCAN+rVV10 single point (16 atoms, 84 k-points): 15 s on 16 vCPUs (AMD EPYC).", "Together these used 7.7 vCPU-minutes."]}}